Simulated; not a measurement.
{"material": "SrSnO₃/SrZr₀.₅Sn₀.₅O₃ on SrSnO₃(001)", "family": "junctions of perovskite oxides", "design": {"substrate": "SrSnO3", "face": "001", "first": "SrSnO3", "second": "SrZr0.5Sn0.5O3"}, "junction": "SrSnO₃/SrZr₀.₅Sn₀.₅O₃ on SrSnO₃(001)", "structure": "perovskite", "substrate": "SrSnO₃", "face": "(001)", "method": {"program": "dft", "version": "0.2.0 for most permittivities and relaxations of superlattices", "settings": "PAW at 520 eV. Each layer is relaxed in r²SCAN as a strained bulk crystal. Its band edges are those of a dielectric-dependent hybrid, which is PBE0 with its share of exact exchange set once to the inverse of the layer's electronic permittivity in r²SCAN. r²SCAN adds the shifts from a finer k-mesh and from spin–orbit coupling. The potentials at the atoms of an r²SCAN superlattice line up the two layers, whose middles are held while the interfaces relax, and the barriers are the mean of its two interfaces'."}, "check_against_measurements": {"summary": "The barrier for holes was compared with five measured junctions (Schafranek et al., 2011; Treske et al., 2015; Baniecki et al., 2017; Kim et al., 2019; Hoffmann et al., 2026), which are too few for a verdict. Two of the five are photoemission values that their authors think 0.3 and 0.4 eV too small, and two more junctions were left out since laboratories disagree. Its mean error was 0.58 eV in a value, more than the measured values' mean size of 0.34 eV, and 0.43 eV in a change between two junctions, which beats predicting no change (0.73 eV) only through one of the five. Two barriers calculated as 1.1 eV were measured as 0.16 and 0.30 eV, and one calculated as −0.54 eV as 0.15 eV. HSE06, which hadn't been chosen beforehand, did better on the same five, with 0.37 eV in a value and 0.16 eV in a change. The barrier for electrons did worse than predicting no change, with a mean error of 1.2 eV on six junctions, whose values were derived from valence offsets and gaps, or from tunnelling fits that their authors call underestimates (Kim et al., 2017 and 2019; Cho et al., 2021). Alloys and the gaps are unchecked.", "properties": {"barrier for holes": {"bar": "missed, with too few cases, an error in a change of 0.43 eV, against a bar of 0.35 and 0.73 for predicting no change, and an error in a value of 0.58 eV, against a bar of 0.17", "least_change_taken_as_resolved": "0.75 eV"}}, "failed": {"barrier for electrons": "an error in a change of 0.83 eV, against a bar of 0.13 and 0.27 for predicting no change"}}, "warnings": "An alloy is one small ordered cell, the interfaces are undoped, and the atoms don't vibrate. Whether a layer could be grown, or would relax its strain, separate or take another structure, is untested. Each bulk layer keeps a centre of inversion, so a ferroelectric is calculated unpolarised. The superlattice's free planes can polarise. In five junctions with a titanate, barring their moves in the plane changed the r²SCAN line-up by up to 0.05 eV. Relaxed in the DFT code's r²SCAN, eleven alloys' lattice constants lay from 0.1% below to 0.8% above the interpolated ones, so an alloy's strains can be out by that much. Two B cations in equal amounts are in rock-salt order, whose gap may be far from a random alloy's. The layers share an AO plane at one interface and a BO₂ plane at the other, and the barriers are the mean of the two. Those planes leave no charge even where the cations' valences differ, so any electron gas is left out.", "definitions": "The barrier for electrons is the second layer's conduction edge less the first's, and that for holes is the first's valence edge less the second's. Of the four methods, the last is the result, and the only one that the check against measurements speaks of. The substrate only sets the lattice in the plane. Strain is positive under tension, against a lattice that in an alloy is interpolated linearly between calculated ones.", "barriers_from_the_first_layer_into_the_second_eV": {"r²SCAN": {"electrons": 2.253, "holes": 0.103}, "HSE06": {"electrons": 2.453, "holes": 0.063}, "dielectric-dependent hybrid": {"electrons": 2.491, "holes": 0.054}, "that hybrid with spin–orbit coupling": {"electrons": 2.484, "holes": 0.054}}, "calculated_alignment": "between straddling and staggered, as one barrier is under 0.1 eV", "layers": [{"material": "SrSnO₃", "is_an_ordered_model_of_an_alloy": false, "strains_along_the_cell_vectors_in_the_plane_percent": [0.0, 0.0], "principal_strains_in_the_plane_percent": [0.0, 0.0], "strain_along_the_growth_percent": -0.06, "mean_bonds_A": {"Sn–O": 2.06}, "mean_B_O_B_angles_degrees": {"in the plane": 158.3, "across the plane": 158.1}, "electronic_permittivity_r2scan": 3.98, "share_of_exact_exchange": 0.251, "orbitals_of_the_edges_r2scan": {"valence": {"O 2p": 0.992, "Sr 4p": 0.006}, "conduction": {"O 2s": 0.236, "O 2p": 0.208, "Sn 5s": 0.456, "Sr 4s": 0.007, "Sr 5s": 0.092}}, "gap_eV": {"r²SCAN": 2.631, "HSE06": 3.542, "dielectric-dependent hybrid": 4.276, "that hybrid with spin–orbit coupling": 4.281}, "structure_before_relaxing_A": {"symbols": ["O", "O", "O", "O", "O", "O", "O", "O", "O", "O", "O", "O", "Sn", "Sn", "Sn", "Sn", "Sr", "Sr", "Sr", "Sr"], "cell": [[5.723, 0.0, 0.0], [0.0, 5.723, 0.0], [0.0, 0.0, 8.094]], "positions": [[1.287675, 1.573825, -0.202339], [4.149175, 1.287675, 0.202339], [1.573825, 4.435325, -0.202339], [4.435325, 4.149175, 0.202339], [0.286166, 0.0, 2.0235], [2.575334, 2.8615, 2.0235], [1.287675, 1.573825, 4.249339], [4.149175, 1.287675, 3.844661], [1.573825, 4.435325, 4.249339], [4.435325, 4.149175, 3.844661], [-0.286166, 0.0, 6.0705], [3.147666, 2.8615, 6.0705], [0.0, 0.0, 0.0], [2.8615, 2.8615, 0.0], [0.0, 0.0, 4.047], [2.8615, 2.8615, 4.047], [2.8615, 0.0, 2.0235], [0.0, 2.8615, 2.0235], [2.8615, 0.0, 6.0705], [0.0, 2.8615, 6.0705]]}, "structure_after_relaxing_A": {"symbols": ["O", "O", "O", "O", "O", "O", "O", "O", "O", "O", "O", "O", "Sn", "Sn", "Sn", "Sn", "Sr", "Sr", "Sr", "Sr"], "cell": [[5.723, 0.0, 0.0], [0.0, 5.723, 0.0], [0.0, 0.0, 8.089537]], "positions": [[1.243903, 1.615774, 7.803698], [4.105403, 1.245726, 0.285839], [1.617597, 4.477274, 7.803698], [4.479097, 4.107226, 0.285839], [0.38416, 0.076092, 2.022384], [2.47734, 2.937592, 2.022384], [1.243903, 1.615774, 4.330608], [4.105403, 1.245726, 3.758929], [1.617597, 4.477274, 4.330608], [4.479097, 4.107226, 3.758929], [5.33884, -0.076092, 6.067153], [3.24566, 2.785408, 6.067153], [0.0, 0.0, -0.0], [2.8615, 2.8615, -0.0], [-0.0, 0.0, 4.044769], [2.8615, 2.8615, 4.044769], [2.892675, -0.151391, 2.022384], [-0.031175, 2.710109, 2.022384], [2.830325, 0.151391, 6.067153], [0.031175, 3.012891, 6.067153]]}}, {"material": "SrZr₀.₅Sn₀.₅O₃", "is_an_ordered_model_of_an_alloy": true, "strains_along_the_cell_vectors_in_the_plane_percent": [-0.78, -0.78], "principal_strains_in_the_plane_percent": [-0.78, -0.78], "strain_along_the_growth_percent": 0.53, "mean_bonds_A": {"Zr–O": 2.084, "Sn–O": 2.057}, "mean_B_O_B_angles_degrees": {"in the plane": 157.5, "across the plane": 159.1}, "electronic_permittivity_r2scan": 4.01, "share_of_exact_exchange": 0.25, "orbitals_of_the_edges_r2scan": {"valence": {"O 2p": 0.988}, "conduction": {"O 2s": 0.12, "O 2p": 0.116, "Zr 5s": 0.015, "Zr 4d": 0.434, "Sn 5s": 0.313}}, "gap_eV": {"r²SCAN": 4.987, "HSE06": 6.058, "dielectric-dependent hybrid": 6.822, "that hybrid with spin–orbit coupling": 6.819}, "structure_before_relaxing_A": {"symbols": ["O", "O", "O", "O", "O", "O", "O", "O", "O", "O", "O", "O", "Zr", "Sn", "Sn", "Zr", "Sr", "Sr", "Sr", "Sr"], "cell": [[5.723, 0.0, 0.0], [0.0, 5.723, 0.0], [0.0, 0.0, 8.195423]], "positions": [[1.287675, 1.573825, -0.20489], [4.149175, 1.287675, 0.20489], [1.573825, 4.435325, -0.20489], [4.435325, 4.149175, 0.20489], [0.286144, 0.0, 2.048856], [2.575356, 2.8615, 2.048856], [1.287675, 1.573825, 4.302602], [4.149175, 1.287675, 3.892821], [1.573825, 4.435325, 4.302602], [4.435325, 4.149175, 3.892821], [-0.286144, 0.0, 6.146567], [3.147644, 2.8615, 6.146567], [0.0, 0.0, 0.0], [2.8615, 2.8615, 0.0], [0.0, 0.0, 4.097711], [2.8615, 2.8615, 4.097711], [2.8615, 0.0, 2.048856], [0.0, 2.8615, 2.048856], [2.8615, 0.0, 6.146567], [0.0, 2.8615, 6.146567]]}, "structure_after_relaxing_A": {"symbols": ["O", "O", "O", "O", "O", "O", "O", "O", "O", "O", "O", "O", "Zr", "Sn", "Sn", "Zr", "Sr", "Sr", "Sr", "Sr"], "cell": [[5.723, 0.0, 0.0], [0.0, 5.723, 0.0], [-0.005004, 0.0, 8.200063]], "positions": [[1.232999, 1.643869, 7.91731], [4.07558, 1.235475, 0.277594], [1.642416, 4.487525, 7.922469], [4.484997, 4.079131, 0.282753], [0.369259, 0.075696, 2.062044], [2.489739, 2.937196, 2.037987], [1.211577, 1.626025, 4.377625], [4.097001, 1.217631, 3.817278], [1.620995, 4.505369, 4.382785], [4.506418, 4.096975, 3.822438], [5.348737, -0.075696, 6.138019], [3.228257, 2.785804, 6.162076], [-0.0, 0.0, 0.0], [2.8615, 2.8615, -0.0], [-0.002502, 0.0, 4.100032], [2.858998, 2.8615, 4.100032], [2.88921, -0.148918, 2.045874], [-0.030212, 2.712582, 2.054157], [2.828786, 0.148918, 6.154189], [0.025208, 3.010418, 6.145906]]}}], "superlattice": {"thicknesses_A": {"SrSnO₃": 22.2, "SrZr₀.₅Sn₀.₅O₃": 26.7}, "atoms_held": [1, 3, 6, 8, 11, 14, 17, 20, 23, 26, 29, 31, 34, 36, 39, 42, 45, 48, 51, 53, 56, 59, 63, 66, 70, 73, 76, 79, 82, 85, 89, 92, 95, 98, 102, 105, 108, 111, 115, 118], "structure_before_relaxing_A": {"symbols": ["O", "O", "O", "O", "O", "O", "O", "O", "O", "O", "O", "O", "O", "O", "O", "O", "O", "O", "O", "O", "O", "O", "O", "O", "O", "O", "O", "O", "O", "O", "O", "O", "O", "Sn", "Sn", "Sn", "Sn", "Sn", "Sn", "Sn", "Sn", "Sn", "Sn", "Sn", "Sr", "Sr", "Sr", "Sr", "Sr", "Sr", "Sr", "Sr", "Sr", "Sr", "Sr", "O", "O", "O", "O", "O", "O", "O", "O", "O", "O", "O", "O", "O", "O", "O", "O", "O", "O", "O", "O", "O", "O", "O", "O", "O", "O", "O", "O", "O", "O", "O", "O", "O", "O", "O", "O", "O", "O", "O", "Zr", "Zr", "Zr", "Sn", "Sn", "Sn", "Sn", "Sn", "Sn", "Sn", "Zr", "Zr", "Zr", "Sr", "Sr", "Sr", "Sr", "Sr", "Sr", "Sr", "Sr", "Sr", "Sr", "Sr", "Sr", "Sr"], "cell": [[5.723, 0.0, 0.0], [0.0, 5.723, 0.0], [-0.016263, 0.0, 48.896432]], "positions": [[1.22764, 1.615774, 48.610592], [1.243903, 1.615774, 7.803698], [1.243903, 1.615774, 15.893235], [4.105403, 1.245726, 8.375376], [4.105403, 1.245726, 16.464913], [1.601334, 4.477274, 48.610592], [1.617597, 4.477274, 7.803698], [1.617597, 4.477274, 15.893235], [4.479097, 4.107226, 8.375376], [4.479097, 4.107226, 16.464913], [0.38416, 0.076092, 2.022384], [0.38416, 0.076092, 10.111921], [0.38416, 0.076092, 18.201458], [2.47734, 2.937592, 2.022384], [2.47734, 2.937592, 10.111921], [2.47734, 2.937592, 18.201458], [1.243903, 1.615774, 4.330608], [1.243903, 1.615774, 12.420145], [1.243903, 1.615774, 20.509682], [4.105403, 1.245726, 3.758929], [4.105403, 1.245726, 11.848466], [4.105403, 1.245726, 19.938003], [1.617597, 4.477274, 4.330608], [1.617597, 4.477274, 12.420145], [1.617597, 4.477274, 20.509682], [4.479097, 4.107226, 3.758929], [4.479097, 4.107226, 11.848466], [4.479097, 4.107226, 19.938003], [5.33884, 5.646908, 6.067153], [5.33884, 5.646908, 14.15669], [3.24566, 2.785408, 6.067153], [3.24566, 2.785408, 14.15669], [3.24566, 2.785408, 22.246227], [0.0, -0.0, -0.0], [0.0, -0.0, 8.089537], [0.0, -0.0, 16.179074], [2.8615, 2.8615, 8.089537], [2.8615, 2.8615, 16.179074], [0.0, -0.0, 4.044769], [0.0, -0.0, 12.134306], [0.0, -0.0, 20.223843], [2.8615, 2.8615, 4.044769], [2.8615, 2.8615, 12.134306], [2.8615, 2.8615, 20.223843], [2.892675, 5.571609, 2.022384], [2.892675, 5.571609, 10.111921], [2.892675, 5.571609, 18.201458], [5.691825, 2.710109, 2.022384], [5.691825, 2.710109, 10.111921], [5.691825, 2.710109, 18.201458], [2.830325, 0.151391, 6.067153], [2.830325, 0.151391, 14.15669], [0.031175, 3.012891, 6.067153], [0.031175, 3.012891, 14.15669], [0.031175, 3.012891, 22.246227], [1.236752, 1.643869, 24.013489], [1.231748, 1.643869, 32.213552], [1.226744, 1.643869, 40.413615], [4.074329, 1.235475, 24.573836], [4.069325, 1.235475, 32.773899], [4.064321, 1.235475, 40.973962], [4.07558, 1.235475, 0.277594], [1.646169, 4.487525, 24.018648], [1.641165, 4.487525, 32.218711], [1.636161, 4.487525, 40.418774], [4.483746, 4.079131, 24.578995], [4.478742, 4.079131, 32.779058], [4.473738, 4.079131, 40.979121], [4.484997, 4.079131, 0.282753], [0.368008, 0.075696, 26.358286], [0.363004, 0.075696, 34.558349], [0.358, 0.075696, 42.758412], [2.488488, 2.937196, 26.334229], [2.483484, 2.937196, 34.534292], [2.47848, 2.937196, 42.734355], [1.210326, 1.626025, 28.673867], [1.205322, 1.626025, 36.87393], [1.200318, 1.626025, 45.073993], [4.09575, 1.217631, 28.11352], [4.090746, 1.217631, 36.313583], [4.085742, 1.217631, 44.513646], [1.619744, 4.505369, 28.679027], [1.61474, 4.505369, 36.87909], [1.609736, 4.505369, 45.079153], [4.505167, 4.096975, 28.11868], [4.500163, 4.096975, 36.318743], [4.495159, 4.096975, 44.518806], [5.35249, 5.647304, 22.234198], [5.347486, 5.647304, 30.434261], [5.342482, 5.647304, 38.634324], [5.337478, 5.647304, 46.834387], [3.227006, 2.785804, 30.458318], [3.222002, 2.785804, 38.658381], [3.216998, 2.785804, 46.858444], [-0.001251, 0.0, 24.296242], [-0.006255, 0.0, 32.496305], [-0.011259, 0.0, 40.696368], [2.860249, 2.8615, 24.296242], [2.855245, 2.8615, 32.496305], [2.850241, 2.8615, 40.696368], [2.8615, 2.8615, -0.0], [-0.003753, 0.0, 28.396274], [-0.008757, 0.0, 36.596337], [-0.013761, 0.0, 44.7964], [2.857747, 2.8615, 28.396274], [2.852743, 2.8615, 36.596337], [2.847739, 2.8615, 44.7964], [2.887959, 5.574082, 26.342116], [2.882955, 5.574082, 34.542179], [2.877951, 5.574082, 42.742242], [5.691537, 2.712582, 26.350399], [5.686533, 2.712582, 34.550462], [5.681529, 2.712582, 42.750525], [2.832539, 0.148918, 22.250368], [2.827535, 0.148918, 30.450431], [2.822531, 0.148918, 38.650494], [2.817527, 0.148918, 46.850557], [0.023957, 3.010418, 30.442148], [0.018953, 3.010418, 38.642211], [0.013949, 3.010418, 46.842274]]}, "structure_after_relaxing_A": {"symbols": ["O", "O", "O", "O", "O", "O", "O", "O", "O", "O", "O", "O", "O", "O", "O", "O", "O", "O", "O", "O", "O", "O", "O", "O", "O", "O", "O", "O", "O", "O", "O", "O", "O", "Sn", "Sn", "Sn", "Sn", "Sn", "Sn", "Sn", "Sn", "Sn", "Sn", "Sn", "Sr", "Sr", "Sr", "Sr", "Sr", "Sr", "Sr", "Sr", "Sr", "Sr", "Sr", "O", "O", "O", "O", "O", "O", "O", "O", "O", "O", "O", "O", "O", "O", "O", "O", "O", "O", "O", "O", "O", "O", "O", "O", "O", "O", "O", "O", "O", "O", "O", "O", "O", "O", "O", "O", "O", "O", "O", "Zr", "Zr", "Zr", "Sn", "Sn", "Sn", "Sn", "Sn", "Sn", "Sn", "Zr", "Zr", "Zr", "Sr", "Sr", "Sr", "Sr", "Sr", "Sr", "Sr", "Sr", "Sr", "Sr", "Sr", "Sr", "Sr"], "cell": [[5.723, 0.0, 0.0], [0.0, 5.723, 0.0], [-0.016263, 0.0, 48.896432]], "positions": [[1.222942, 1.612075, 48.591875], [1.243903, 1.615774, 7.803698], [1.243764, 1.615092, 15.89262], [4.105403, 1.245726, 8.375376], [4.105405, 1.244191, 16.465409], [1.596931, 4.471917, 48.596219], [1.617597, 4.477274, 7.803698], [1.61805, 4.476611, 15.89181], [4.479097, 4.107226, 8.375376], [4.480061, 4.105779, 16.46481], [0.382583, 0.074535, 2.012323], [0.38416, 0.076092, 10.111921], [0.387161, 0.0742, 18.200145], [2.475971, 2.933393, 2.014652], [2.47734, 2.937592, 10.111921], [2.475788, 2.93848, 18.202207], [1.24184, 1.615325, 4.325446], [1.243903, 1.615774, 12.420145], [1.248704, 1.610738, 20.51249], [4.102808, 1.241678, 3.753647], [4.105403, 1.245726, 11.848466], [4.104927, 1.24249, 19.935223], [1.618923, 4.476832, 4.324473], [1.617597, 4.477274, 12.420145], [1.619414, 4.47331, 20.516963], [4.480181, 4.103093, 3.752889], [4.479097, 4.107226, 11.848466], [4.482089, 4.10083, 19.935027], [5.340179, 5.645564, 6.063841], [5.33884, 5.646908, 14.15669], [3.244342, 2.784486, 6.0645], [3.24566, 2.785408, 14.15669], [3.251958, 2.782629, 22.249944], [-0.004102, -0.003235, -0.015351], [0.0, 0.0, 8.089537], [0.000503, -0.001151, 16.178142], [2.8615, 2.8615, 8.089537], [2.861403, 2.860639, 16.179915], [-0.000256, -0.001962, 4.037917], [0.0, 0.0, 12.134306], [-0.000239, -0.003965, 20.219312], [2.860936, 2.859124, 4.039857], [2.8615, 2.8615, 12.134306], [2.865106, 2.859577, 20.226796], [2.891994, 5.567161, 2.015473], [2.892675, 5.571609, 10.111921], [2.893842, 5.569022, 18.201018], [5.69068, 2.706638, 2.013827], [5.691825, 2.710109, 10.111921], [5.692552, 2.707237, 18.19951], [2.829808, 0.150423, 6.064384], [2.830325, 0.151391, 14.15669], [0.031316, 3.012275, 6.064575], [0.031175, 3.012891, 14.15669], [0.036652, 3.006449, 22.237543], [1.23915, 1.648488, 24.022413], [1.231748, 1.643869, 32.213552], [1.225072, 1.646547, 40.418308], [4.077708, 1.244652, 24.567451], [4.069325, 1.235475, 32.773899], [4.061582, 1.234595, 40.975574], [4.099094, 1.235431, 0.275004], [1.649121, 4.493092, 24.02311], [1.641165, 4.487525, 32.218711], [1.637625, 4.490099, 40.424139], [4.481648, 4.084745, 24.572924], [4.478742, 4.079131, 32.779058], [4.474849, 4.078252, 40.981328], [4.480055, 4.100719, 0.275094], [0.3652, 0.077053, 26.35918], [0.363004, 0.075696, 34.558349], [0.351272, 0.077768, 42.764971], [2.491945, 2.941281, 26.333158], [2.483484, 2.937196, 34.534292], [2.483362, 2.936725, 42.739743], [1.209461, 1.629483, 28.671772], [1.205322, 1.626025, 36.87393], [1.193824, 1.632632, 45.076526], [4.095614, 1.21958, 28.113594], [4.090746, 1.217631, 36.313583], [4.084395, 1.218755, 44.530656], [1.620587, 4.508969, 28.677859], [1.61474, 4.505369, 36.87909], [1.609813, 4.51148, 45.077166], [4.506598, 4.098798, 28.119394], [4.500163, 4.096975, 36.318743], [4.494163, 4.101346, 44.536493], [5.364904, 5.654325, 22.237767], [5.347986, 5.648891, 30.434396], [5.342482, 5.647304, 38.634324], [5.318905, 5.642068, 46.854716], [3.226282, 2.786694, 30.458024], [3.222002, 2.785804, 38.658381], [3.199934, 2.790795, 46.867164], [0.002825, 0.003327, 24.2999], [-0.006255, 0.0, 32.496305], [-0.012207, 0.001212, 40.700148], [2.859372, 2.867033, 24.293036], [2.855245, 2.8615, 32.496305], [2.850408, 2.862427, 40.698485], [2.861043, 2.85608, -0.007802], [-0.003942, 0.002552, 28.397247], [-0.008757, 0.0, 36.596337], [-0.013561, 0.003828, 44.80835], [2.858236, 2.864395, 28.395212], [2.852743, 2.8615, 36.596337], [2.842881, 2.863256, 44.801905], [2.888478, 5.578968, 26.339286], [2.882955, 5.574082, 34.542179], [2.876562, 5.576977, 42.750349], [5.692163, 2.716812, 26.348473], [5.686533, 2.712582, 34.550462], [5.680645, 2.715874, 42.759696], [2.838666, 0.155355, 22.241292], [2.827354, 0.150708, 30.450279], [2.822531, 0.148918, 38.650494], [2.809266, 0.143767, 46.86759], [0.024206, 3.011481, 30.441964], [0.018953, 3.010418, 38.642211], [0.006667, 3.015797, 46.863647]]}}, "run_times": ["r²SCAN relaxation of a strained layer in the DFT code, 4 runs (20 atoms): 24 to 78 s each on 16 vCPUs (AMD EPYC).", "r²SCAN bands and permittivity of a strained layer in the DFT code, 2 runs (20 atoms): 63 to 75 s each on 16 vCPUs (AMD EPYC).", "r²SCAN, HSE06, dielectric-dependent hybrid and spin–orbit levels of a strained layer in the DFT code, 2 runs (20 atoms): 127 to 184 s each on 16 vCPUs (AMD EPYC, Intel Xeon).", "r²SCAN relaxation of the superlattice (120 atoms): 135 s on 16 vCPUs (AMD EPYC)."]}